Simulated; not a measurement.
{"formula": "K2PuZrTe4", "space_group": "P2/m", "property": "magnetic ground state among collinear orders", "method": {"name": "r²SCAN+rVV10", "program": "dft", "known_error": "On compounds of Ce, Yb and the actinides in our tests, it told rightly whether a magnet has a net moment or is an antiferromagnet in 29 of 41, and gave moments to 30 of 43 that have no magnetic order."}, "notes": ["The moments are spins alone, and a site's is that within a sphere whose radius is about 0.4 of its atom's shortest bond.", "A label such as Te1 counts that element's sites, in the structure's order.", "The values with spin–orbit coupling rest on a further run, with no atom moved and the spins started along c. All the others leave it out. A small change in an actinide's spin doesn't show that the coupling matters little.", "A partly filled 5f shell has several states in r²SCAN, and a calculation can end in one that is up to 0.1 eV per atom above the lowest, with another gap and another ranking of the magnetic orders. In our tests, r²SCAN's volumes for metals with moments on plutonium ran from 6% too small to 10% too large.", "The moments on plutonium are the spins alone, without the orbital moment, which opposes the spin and is usually as large or larger. The real moments on plutonium, and their order, may be quite different, and in many such metals they vanish. With five 5f electrons plutonium's real moment is about 1 μB at most, and with six it is zero, so a larger spin here doesn't mean a larger real moment.", "DFT can miss strong correlation in the 5f bands of plutonium, so the real states at the Fermi level may be quite different.", "r²SCAN+rVV10 can give a metal moments that are too large, or that the real one lacks, and can choose the wrong order."], "caution": "Some of these results are doubtful; see the notes after them.", "structure": {"cell": {"a": 7.579, "b": 4.359, "c": 8.56, "beta": 106.89}, "sites": [["K", "1a", 0, 0, 0], ["K", "1e", 0.5, 0.5, 0], ["Pu", "1f", 0, 0.5, 0.5], ["Zr", "1g", 0.5, 0, 0.5], ["Te", "2m", 0.2545, 0, 0.7148], ["Te", "2n", 0.2793, 0.5, 0.2933]], "relaxed_in": "r²SCAN+rVV10", "starting_structure": "a calculated one from the Alexandria database"}, "values": {"magnetic_order": "antiferromagnetic", "kind_of_order_is_decided_in_this_method": false, "net_moment_μB_per_formula_unit": 0.0, "site_moments_μB": {"Pu": [5.12, -5.12], "Zr": [0.45, -0.45], "Te1": [0.06, -0.06], "Te2": [0.04, -0.04]}, "with_spin_orbit": {"sizes_of_spin_moments_μB": {"Pu": 4.88, "Zr": 0.5}}, "without_it_on_the_same_k_points": {"sizes_of_spin_moments_μB": {"Pu": 5.12, "Zr": 0.45}}, "list_of_orders": [{"order": "the ground state's order (spins opposed in none of the Pu–Pu pairs at 4.36 Å, none of the Pu–Zr pairs at 4.37 Å and all of the Pu–Pu pairs at 8.56 Å)", "energy_meV_per_magnetic_atom": -0.6}, {"order": "parallel spins", "energy_meV_per_magnetic_atom": 0}, {"order": "spins opposed in half of the Pu–Pu pairs at 4.36 Å, 1/4 of the Pu–Zr pairs at 4.37 Å and none of the Pu–Pu pairs at 8.56 Å (0.3 μB on Zr)", "energy_meV_per_magnetic_atom": 27}, {"order": "spins opposed in all of the Pu–Pu pairs at 4.36 Å, half of the Pu–Zr pairs at 4.37 Å and none of the Pu–Pu pairs at 8.56 Å", "energy_meV_per_magnetic_atom": 39}]}, "ground_state": {"method": "r²SCAN+rVV10", "program": "dft", "energy_above_hull_meV_per_atom": 16}, "notes_on_the_results": {"notes": ["By their coarse meshes of k-points, the list's energies can be several meV off.", "The magnetic order is undecided, since the lowest states are too close to rank with confidence. One of them has a net moment of 6.0 μB per formula unit, and the values are for another. Spins are parallel out to 7.58 Å, and opposed in all of the Pu–Pu pairs at 8.56 Å and in all of the Zr–Zr pairs at 8.56 Å. The spins form alternating (001) layers, 8.2 Å apart.", "This is the lowest state found from ten collinear starts. The list's distances and energies, per Pu or Zr atom, are from rougher runs with fewer k-points, on the structure relaxed from parallel spins. With the full k-points, and relaxed only where that promised a gain, this state lies 0.4 meV per Pu or Zr atom below parallel spins. Relaxing this order promised next to no gain, so its structure is the one to which the parallel start relaxed. The list leaves out further states, from +8.6 up."]}}